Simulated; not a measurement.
{"formula": "LaWN3", "space_group": "C2/c", "property": "spin–orbit splittings at the band edges", "method": {"name": "r²SCAN with spin–orbit coupling", "program": "dft", "known_error": "In our tests on 11 semiconductors with no atom heavier than tellurium, r²SCAN's split-off energies were typically 5% under the measured ones (in Carrier and Wei, arXiv:cond-mat/0403409), while its gaps are usually too narrow, and its spin splittings have had only one test against measurement (Sakano et al., arXiv:1205.3005)."}, "notes": ["The bands, and so the gap, were made self-consistent with spin–orbit coupling, with no atom moved.", "The crystal has an inversion, which with time reversal keeps every level twofold, so no band's spins are split.", "Coordinates of k are in the reciprocal axes of the conventional cell.", "The remaining notes are on the crystal's structure and ground state.", "The gap in r²SCAN is typically 20 to 30% too narrow, by our tests."], "caution": "The crystal's structure or ground state is in some doubt; see the notes after the results.", "values": {"r²SCAN_gap_without_the_coupling_eV": 2.72, "r²SCAN_gap_with_the_coupling_eV": 2.69, "valence_top_at": "zone-boundary point k = (0.5, 0.5, 0)", "conduction_bottom_at": "near k = (0.83, 0, −0.12)", "valence_spin_splitting_meV": 0, "valence_spin_splitting_coefficient_α_eV_Å": 0, "conduction_spin_splitting_meV": 0, "conduction_spin_splitting_coefficient_α_eV_Å": 0}, "measured": ["Measured on LaWN3 (R3c): band gap 1.2 eV (powder)."], "structure": {"cell": {"a": 10.86, "b": 10.145, "c": 6.332, "beta": 108.14}, "sites": [["La", "4e", 0, 0.0938, 0.25], ["La", "4e", 0, 0.69, 0.25], ["W", "8f", 0.2087, 0.4114, 0.2516], ["N", "8f", 0.1152, 0.1111, 0.6553], ["N", "8f", 0.1323, 0.2587, 0.1458], ["N", "8f", 0.1518, 0.4799, 0.4934]], "relaxed_in": "r²SCAN", "starting_structure": "a calculated one from the Alexandria database"}, "ground_state": {"method": "r²SCAN", "program": "dft", "energy_above_hull_meV_per_atom": 34, "magnetic_order": "none"}, "notes_on_the_results": {"notes": ["Without the coupling, neither edge is a threefold level that lies clear of the other bands, so no split-off energy is given.", "The remaining notes are on the crystal's structure and ground state.", "The crystal lies 34 meV per atom above another structure of this formula, one from the Materials Project in space group R3c."]}, "run_times": {"this_property": ["r²SCAN+SOC single point with band energies (20 atoms, 36 k-points, with a search for the band edges over many further k-points): 37 s on 16 vCPUs (Intel Xeon)."]}}